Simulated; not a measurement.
{"formula": "YFe4Si", "space_group": "Cmmm", "property": "altermagnetism and spin splitting", "method": {"name": "r²SCAN", "program": "dft", "known_error": "Its classing of a given order agreed with a second analysis for all 137 antiferromagnets in our tests, so it is as sure as the calculated order and structure."}, "notes": ["In the calculated order, spins are parallel out to 2.89 Å, and opposed in all of the Fe2–Fe2 pairs at 2.95 Å and in none of the Fe1–Fe1 pairs at 3.98 Å. An element's sites are numbered as they come in the structure. The real crystal's pattern can be another.", "The remaining notes are on the crystal's structure and ground state.", "r²SCAN puts the magnetic metals Cr, Fe and Co too low in energy beside many of their compounds, so one that has been made can seem unstable, most of all where that element is among its competing phases.", "r²SCAN can give a metal moments that are too large, or that the real one lacks, and can choose the wrong order."], "structure": {"cell": {"a": 5.047, "b": 8.717, "c": 3.978}, "sites": [["Y", "2a", 0, 0, 0], ["Fe", "4f", 0.25, 0.25, 0.5], ["Fe", "4i", 0, 0.3308, 0], ["Si", "2c", 0.5, 0, 0.5]], "relaxed_in": "r²SCAN", "starting_structure": "a guess, made by putting other elements into another crystal's structure, and relaxing or resizing it with learned potentials"}, "values": {"is_altermagnet": false, "largest_spin_moment_within_a_sphere_μB": 2.59, "best_other_order_less_best_altermagnet_meV_per_magnetic_atom": -278}, "ground_state": {"method": "r²SCAN", "program": "dft", "energy_above_hull_meV_per_atom": 57, "magnetic_order": "antiferromagnetic"}, "notes_on_the_results": {"notes": ["It isn't an altermagnet, since a translation takes one spin's atoms to the other's, which makes the two spins' bands the same at every k-point. Of the orders that were searched, the best altermagnet lies 278 meV per Fe higher. That compares the best order of each sort on the structure and k-points of the search's rougher runs, and so leaves out what each gains by relaxing."]}}